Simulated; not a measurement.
{"formula": "Ba2PdAu", "space_group": "Fm-3m", "property": "plasma frequency and Fermi velocity", "method": {"name": "r²SCAN", "program": "The DFT code and BoltzTraP2 26.3.1", "known_error": "In our tests on 28 metals, its plasma frequencies missed the measured ones by 13% in the median and were mostly too high, most of all in the magnets Fe and FeSn, at 1.7 and 2.6 times the measured."}, "notes": ["BoltzTraP2 interpolated the bands from 72 irreducible k-points. The sums over the Fermi surface are at 300 K, without spin–orbit coupling. The plasma frequency is Drude's, unscreened. All electrons are taken to have one mean free path λ, which isn't calculated. Correlations that make electrons heavier are left out."], "caution": "The crystal's structure or ground state is in some doubt; see the notes after the results.", "structure": {"cell": {"a": 7.851}, "sites": [["Ba", "8c", 0.25, 0.25, 0.25], ["Pd", "4a", 0, 0, 0], ["Au", "4b", 0.5, 0.5, 0.5]], "relaxed_in": "r²SCAN", "starting_structure": "a calculated one from the Alexandria database"}, "values": {"plasma_frequency_eV": 4.46, "rms_fermi_velocity_1e5_m_per_s": 6.88, "resistivity_times_mean_free_path_1e-16_ohm_m2": 17.8}, "ground_state": {"method": "r²SCAN", "program": "dft", "energy_above_hull_meV_per_atom": 40, "magnetic_order": "none"}, "notes_on_the_results": {"notes": ["On their own k-mesh, these sums have 0.49 states per eV and atom at the Fermi level.", "The remaining notes are on the crystal's structure and ground state.", "The crystal lies 40 meV per atom above another structure of this formula, one from OQMD in space group P2_1/m."]}, "run_times": {"this_property": ["r²SCAN single point with band energies, 3 runs (4 atoms, 7×7×7 k-mesh): from 8 s (bands at 35 k-points) to 19 s (bands at 320 k-points) on 4 vCPUs (Intel Xeon), summing to 41 s.", "BoltzTraP2, band interpolation and Boltzmann transport, 2 runs (4 atoms, 3 bands): 6 s (35 irreducible k-points) and 7 s (72 irreducible k-points) on 4 vCPUs (AMD EPYC).", "Together these used 3.6 vCPU-minutes."]}}